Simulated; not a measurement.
{"formula": "Fr2LiSbBr6", "space_group": "Fm-3m", "property": "electric field gradients and quadrupole couplings", "method": {"name": "r²SCAN+rVV10", "program": "dft", "known_error": "In our tests on 74 crystals, 83 quadrupole couplings of various elements lay typically 10% from the measured ones, and within 25% four times in five, though small ones can be far off."}, "notes": ["The gradients are for atoms at rest. Vzz is the tensor's principal value of largest size. A coupling is the size of eQVzz/h, for the isotope's tabulated quadrupole moment Q (Stone, IAEA, INDC(NDS)-0833, 2021).", "Spin–orbit coupling is left out, which can move the gradients at and beside Sb. In our tests it moved some heavy elements' by next to nothing, and Bi's in Bi₂Se₃ by over half.", "The remaining notes are on the crystal's structure and ground state.", "Nearly all the compounds of Fr from which the hull is built are copies of like elements' compounds, so a missing competing phase is likelier than usual.", "The gap of a halide in r²SCAN+rVV10 is typically 25 to 35% too narrow, by our tests."], "values": {"sites": {"Fr": {"Vzz_1e21_V_per_m2": 0.0}, "Li": {"Vzz_1e21_V_per_m2": 0.0}, "Sb": {"Vzz_1e21_V_per_m2": 0.0}, "Br": {"Vzz_1e21_V_per_m2": 26.0, "asymmetry": 0.0, "Vzz_axis": "along ⟨100⟩ (along its bonds to Li and Sb)", "isotope": "79Br", "quadrupole_coupling_size_MHz": 194, "highest_NQR_line_MHz": 97.2}}}, "structure": {"cell": {"a": 11.047}, "sites": [["Fr", "8c", 0.25, 0.25, 0.25], ["Li", "4a", 0, 0, 0], ["Sb", "4b", 0.5, 0.5, 0.5], ["Br", "24e", 0.2471, 0, 0]], "relaxed_in": "r²SCAN+rVV10", "starting_structure": "a guess, made by putting other elements into another crystal's structure, with its cell estimated from like compounds, by learned potentials and a fit to DFT's volumes"}, "ground_state": {"method": "r²SCAN+rVV10", "program": "dft", "energy_above_hull_meV_per_atom": 8, "magnetic_order": "none"}, "notes_on_the_results": {"notes": ["Among the atoms of Br, Vzz lies along 3 different directions.", "By Löwdin's projections, Br's p orbital along the axis of Vzz holds 1.68 electrons, and the two across it 1.94 each on average. These counts move charge from anions to cations, so they compare only between sites with like neighbours, and to about 0.03 electron. In our tests such counts followed large changes of a gradient, but not always those of about 10%."]}, "run_times": {"this_property": ["r²SCAN+rVV10 single point with electric field gradients (10 atoms, 5×5×5 k-mesh): 31 s on 4 vCPUs (Intel Xeon).", "r²SCAN+rVV10 single point (10 atoms, 5×5×5 k-mesh): 41 s on 4 vCPUs (Intel Xeon).", "Together these used 4.8 vCPU-minutes."]}}